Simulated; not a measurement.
{"formula": "Li2Mo2O5(SeO3)2", "space_group": "Pmn2_1", "property": "the band gap in LAK, TASK, mTASK or HLE17, semilocal stand-ins for a hybrid", "method": {"name": "a meta-GGA made for gaps, starting from the crystal as relaxed in r²SCAN", "program": "VASP 6.6.1", "settings": {"functional": "TASK"}, "run_in": "TASK", "in_general": "Each meta-GGA is self-consistent on the ground state's structure and magnetic order, without spin–orbit coupling. Against measured gaps, our mean signed errors for s–p semiconductors and for insulators over 4.5 eV were: TASK +0.1 and −0.5 eV, mTASK +0.4 and +0.5, LAK −0.2 and −2.4, HLE17 −0.3 and −1.7, and r²SCAN −0.6 and −2.5. All were low for oxides with empty d shells, and TASK averaged −0.7 in oxides and fluorides. VASP gives the levels, and our own scripts find the band edges. Any check in GPAW calls Libxc through a wrapper of our own for LAK and HLE17, and makes some of its PAW files afresh."}, "structure": {"cell": {"a": 8.288, "b": 16.69, "c": 19.266}, "sites": [["Li", "2a", 0, 0.0037, 0], ["Li", "2a", 0, 0.015, 0.4855], ["Li", "2a", 0, 0.4933, 0.2531], ["Li", "2a", 0, 0.4986, 0.732], ["Li", "4b", 0.2256, 0.3391, 0.4943], ["Li", "4b", 0.2266, 0.1652, 0.2415], ["Li", "4b", 0.2319, 0.6729, 0.4866], ["Li", "4b", 0.2318, 0.8369, 0.245], ["Mo", "4b", 0.2017, 0.8621, 0.5709], ["Mo", "4b", 0.2029, 0.8431, 0.0628], ["Mo", "4b", 0.204, 0.0017, 0.8456], ["Mo", "4b", 0.2047, 0.6481, 0.8163], ["Mo", "4b", 0.2065, 0.489, 0.0949], ["Mo", "4b", 0.2073, 0.3504, 0.813], ["Se", "2a", 0, 0.0103, 0.2221], ["Se", "2a", 0, 0.1718, 0.8798], ["Se", "2a", 0, 0.2364, 0.3898], ["Se", "2a", 0, 0.2633, 0.6381], ["Se", "2a", 0, 0.2664, 0.1146], ["Se", "2a", 0, 0.4649, 0.9268], ["Se", "2a", 0, 0.5189, 0.4684], ["Se", "2a", 0, 0.6575, 0.1242], ["Se", "2a", 0, 0.7057, 0.6758], ["Se", "2a", 0, 0.7813, 0.3683], ["Se", "2a", 0, 0.7994, 0.9196], ["Se", "2a", 0, 0.9838, 0.678], ["O", "2a", 0, 0.0048, 0.7649], ["O", "2a", 0, 0.0069, 0.8964], ["O", "2a", 0, 0.1029, 0.2505], ["O", "2a", 0, 0.1818, 0.6839], ["O", "2a", 0, 0.2676, 0.8486], ["O", "2a", 0, 0.274, 0.0308], ["O", "2a", 0, 0.3121, 0.4442], ["O", "2a", 0, 0.4009, 0.7913], ["O", "2a", 0, 0.4798, 0.0143], ["O", "2a", 0, 0.4917, 0.1433], ["O", "2a", 0, 0.5999, 0.7867], ["O", "2a", 0, 0.6135, 0.4907], ["O", "2a", 0, 0.7253, 0.8592], ["O", "2a", 0, 0.7526, 0.0929], ["O", "2a", 0, 0.7873, 0.6228], ["O", "2a", 0, 0.8029, 0.2856], ["O", "2a", 0, 0.891, 0.0327], ["O", "2a", 0, 0.916, 0.5505], ["O", "4b", 0.155, 0.1961, 0.1338], ["O", "4b", 0.1552, 0.2491, 0.5757], ["O", "4b", 0.1558, 0.2573, 0.3307], ["O", "4b", 0.1566, 0.7285, 0.7302], ["O", "4b", 0.1564, 0.4748, 0.5171], ["O", "4b", 0.1558, 0.6152, 0.0787], ["O", "4b", 0.1578, 0.9637, 0.2683], ["O", "4b", 0.1596, 0.4004, 0.9177], ["O", "4b", 0.159, 0.7116, 0.378], ["O", "4b", 0.1603, 0.1322, 0.8352], ["O", "4b", 0.1624, 0.9196, 0.6726], ["O", "4b", 0.1628, 0.7711, 0.9695], ["O", "4b", 0.1685, 0.9847, 0.4139], ["O", "4b", 0.168, 0.0906, 0.5249], ["O", "4b", 0.1693, 0.4108, 0.2687], ["O", "4b", 0.1698, 0.066, 0.0406], ["O", "4b", 0.1689, 0.5718, 0.2926], ["O", "4b", 0.1721, 0.4924, 0.6647], ["O", "4b", 0.1987, 0.8716, 0.1483], ["O", "4b", 0.2004, 0.7904, 0.5071], ["O", "4b", 0.2163, 0.9012, 0.8287], ["O", "4b", 0.222, 0.6112, 0.899], ["O", "4b", 0.2351, 0.2868, 0.7438], ["O", "4b", 0.2371, 0.3885, 0.08]], "relaxed_in": "r²SCAN", "starting_structure": "a measured one from the Crystallography Open Database"}, "values": {"band_gap_in_TASK_in_eV": 2.97, "excess_of_the_least_direct_gap_over_the_band_gap_in_TASK_in_eV": 0.03}, "notes_on_the_results": {"notes": ["Band gap in TASK, by VASP, on the structure that r²SCAN gave: 2.97 eV, indirect, from Γ to the zone-boundary point k = (0.5, 0.5, 0). The least direct gap is 3.00 eV, at the zone-boundary point k = (0.5, 0.5, 0). Here k is in the reciprocal axes of the conventional cell.", "Band gap in r²SCAN itself, by our DFT code in the ground state: 2.68 eV, indirect, from Γ to the zone-boundary point k = (0.5, 0.5, 0)."]}, "run_times": {"this_calculation": ["VASP, TASK ground state and band-edge search (204 atoms, 4 k-points): 7.3 h on 60 vCPUs (AMD EPYC)."]}}